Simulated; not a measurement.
{"material": "TiCu₂Al on In₂AsP(110)", "family": "metallic compounds on III–V and II–VI semiconductors", "design": {"semiconductor": "In2AsP", "face": "(110)", "contact": "TiCu2Al"}, "name": "TiCu₂Al on In₂AsP(110)", "semiconductor": "In2AsP", "semiconductor_face": "(110)", "contact": "TiCu2Al", "contact_structure": "relaxed from COD 1541231", "contact_space_group": "Fm-3m", "spin": "none, so any magnetic order is left out", "terminating_element": null, "segregated_element": null, "method": "Periodic cells of alternating semiconductor and contact, each with two interfaces and its own orientation of the contact, which takes the strain. The learned potential PET-MAD chose each cell's endings and arrangement. Our DFT code then relaxed all but the semiconductor's middle in r²SCAN (PAW, 480 eV). A barrier joins r²SCAN's Fermi level to the bulk's HSE06 band edges through the electrostatic potential in that middle, with spin–orbit coupling in the valence edge. It and the interface energy are means of the cell's two interfaces. The interface energy is against the bulk semiconductor and the strained contact, whose strain energy is the learned potential's, at the chemical potentials given, which are in the middle of any range that is left free, and against the pure element for any added atoms. That with no reservoir has each cell at the potentials that favour it least, of those that the two crystals allow with the difference between the two mixed elements held as given. A relaxation has settled once its forces are under 0.12 eV/Å and the next step promises under 0.03 eV, or once they are under 0.35 eV/Å and two steps have gained under 0.03 eV.", "check_against_measurements": {"summary": "This method failed its comparison with measurements on such contacts. Against 47 published barriers of cleanly laid contacts on III–V crystals, nearly all pure metals and two on an antimony-covered face, it was 0.30 eV off (root mean square), and 0.19 eV too low on average. The difference between two contacts on one crystal was 0.22 eV off, which is worse than the 0.17 eV of predicting none, though the difference between two semiconductors under one metal did beat that. These compounds, the ordered alloys and interface energies are unchecked. So these values are this method's, and aren't known to be a real contact's.", "properties": {}}, "notes": ["arsenic's chemical potential is against its layers as r²SCAN relaxed them, which lie much further apart than in grey arsenic", "every interface is clean and at 0 K; the search lets the outer 3 to 4 Å of each crystal mix, which for a reactive metal can take up most or all of the contact, as that may be only 11 Å thick", "the search is short and can miss the lowest arrangement, and the barriers have no image lowering or band bending", "the k-mesh is shifted to leave out the zone's centre, so states at a band's very edge aren't sampled; a negative barrier means that the Fermi level lies in the band, and its size is rough", "VASP supplied the band edges' small steps from the k-mesh to the true extrema, and the spin–orbit shift", "the two mixed elements' chemical potentials differ as the energies of formation of InAs and InP do, or as nearly as the contact allows", "In₂AsP is an ordered crystal, which stands for the alloy with equal parts"], "caution": "Some of these results are doubtful; see the notes after them.", "electron_barrier_eV": -0.14, "hole_barrier_eV": 0.89, "hse06_band_gap_eV": 0.75, "interface_energy_J_per_m2": 0.73, "interface_energy_with_no_reservoir_J_per_m2": 1.0, "values_are": "means over the cells", "cells_without_a_result": 0, "barrier_standard_error_eV": 0.12, "barrier_standard_error_is": "from these cells' scatter", "chemical_potentials_against_the_elements_eV": {"In": -0.37, "As": -0.39, "P": -0.37, "Ti": -0.46, "Cu": -0.23, "Al": -0.46}, "cells": [{"contact_face": "(110)", "contact_strains_percent": [0.4, 0.3], "area_angstrom2": 51.0, "formula": "Al14As12Cu28In22P14Ti14", "electron_barrier_eV": 0.02, "hole_barrier_eV": 0.73, "interface_energy_J_per_m2": 0.55, "k_mesh": [4, 4, 1], "largest_force_eV_per_angstrom": 0.029, "relaxation_settled": true, "thickest_mixed_layer_angstrom": 0.0, "contact_atoms": 56, "contact_atoms_over_3.6_angstrom_from_the_semiconductors": 36, "structure_from_the_learned_potential": {"lattice_angstrom": [[4.248, 6.001, 0.0], [-4.248, 6.001, 0.0], [-0.006, 0.06, 39.988]], "species": ["Ti", "Ti", "Al", "Al", "Cu", "Cu", "Cu", "Cu", "Cu", "Cu", "Cu", "Cu", "Al", "Al", "Ti", "Ti", "P", "P", "As", "As", "In", "In", "In", "In", "P", "P", "As", "As", "In", "In", "In", "P", "In", "P", "As", "As", "In", "In", "In", "P", "In", "P", "As", "As", "In", "In", "In", "P", "In", "P", "In", "In", "As", "As", "P", "P", "In", "In", "In", "In", "As", "As", "P", "P", "Ti", "Ti", "Al", "Al", "Cu", "Cu", "Cu", "Cu", "Cu", "Cu", "Cu", "Cu", "Al", "Al", "Ti", "Ti", "Ti", "Ti", "Cu", "Cu", "Cu", "Cu", "Al", "Al", "Ti", "Ti", "Cu", "Cu", "Cu", "Cu", "Al", "Al", "Ti", "Ti", "Cu", "Cu", "Cu", "Cu", "Al", "Al"], "cartesian_positions_angstrom": [[-2.133, 4.435, -14.843], [2.114, 4.435, -14.843], [-2.132, 7.432, -14.749], [2.116, 7.432, -14.749], [-0.008, 8.892, -14.599], [-0.008, 2.891, -14.599], [-0.008, 11.97, -14.589], [-0.008, 5.969, -14.588], [-2.128, 3.104, -12.783], [2.12, 3.104, -12.783], [-2.126, 5.733, -12.773], [2.121, 5.733, -12.773], [-0.003, 10.434, -12.503], [-0.003, 4.433, -12.503], [-0.004, 7.428, -12.434], [-0.004, 1.427, -12.434], [2.12, 7.416, -11.228], [-2.128, 7.416, -11.228], [0.01, 4.536, -9.803], [0.01, 10.537, -9.801], [-2.115, 3.076, -9.254], [2.134, 3.076, -9.254], [0.004, 6.004, -7.521], [4.252, 6.004, -7.52], [-2.118, 7.437, -7.343], [2.129, 7.437, -7.343], [0.0, 10.502, -5.309], [0.0, 4.501, -5.309], [-2.124, 8.954, -5.309], [2.124, 8.954, -5.309], [0.0, 0.047, -3.186], [-2.124, 7.501, -3.186], [0.0, 6.048, -3.186], [2.124, 7.501, -3.186], [0.0, 10.502, -1.062], [0.0, 4.501, -1.062], [-2.124, 8.954, -1.062], [2.124, 8.954, -1.062], [0.0, 0.047, 1.062], [-2.124, 7.501, 1.062], [0.0, 6.048, 1.062], [2.124, 7.501, 1.062], [0.0, 10.502, 3.186], [0.0, 4.501, 3.186], [-2.124, 8.954, 3.186], [2.124, 8.954, 3.186], [0.0, 0.047, 5.309], [-2.124, 7.501, 5.309], [0.0, 6.048, 5.309], [2.124, 7.501, 5.309], [2.12, 9.0, 7.362], [-2.128, 9.0, 7.362], [-0.003, 4.542, 7.506], [-0.003, 10.544, 7.506], [2.116, 7.508, 9.44], [-2.134, 7.507, 9.44], [-0.011, 0.092, 9.683], [-0.011, 6.094, 9.682], [2.119, 3.137, 11.354], [-2.129, 3.137, 11.354], [-0.005, 4.591, 11.929], [-0.006, 10.592, 11.931], [-2.143, 7.475, 13.334], [2.105, 7.475, 13.334], [-0.019, 1.487, 14.542], [-0.019, 7.488, 14.542], [-0.018, 10.493, 14.615], [-0.018, 4.492, 14.615], [-2.142, 5.796, 14.882], [2.106, 5.796, 14.881], [2.106, 3.162, 14.892], [-2.142, 3.162, 14.892], [4.228, 6.03, 16.702], [-0.02, 6.03, 16.702], [-0.018, 8.952, 16.71], [-0.018, 2.95, 16.71], [-2.143, 7.492, 16.861], [2.105, 7.492, 16.861], [-2.144, 4.494, 16.951], [2.104, 4.494, 16.951], [-0.019, 1.487, 18.896], [-0.019, 7.488, 18.896], [2.106, 6.024, 19.007], [-2.142, 6.024, 19.007], [2.104, 8.955, 19.007], [-2.144, 8.955, 19.007], [-0.019, 4.489, 18.921], [-0.019, 10.49, 18.921], [2.105, 4.49, 21.049], [-2.142, 4.49, 21.049], [-0.018, 2.973, 21.05], [-0.018, 8.974, 21.051], [-0.02, 6.003, 21.05], [-0.02, 12.004, 21.05], [2.105, 7.49, 21.05], [-2.143, 7.49, 21.05], [-0.016, 1.487, 23.201], [-0.016, 7.487, 23.201], [2.11, 6.023, 23.094], [-2.139, 6.023, 23.094], [2.107, 8.956, 23.094], [-2.14, 8.956, 23.094], [-0.016, 4.49, 23.18], [-0.016, 10.491, 23.181]]}, "structure_relaxed_in_r2scan": {"lattice_angstrom": [[4.248, 6.001, 0.0], [-4.248, 6.001, 0.0], [-0.013, 0.046, 40.072]], "species": ["Ti", "Ti", "Al", "Al", "Cu", "Cu", "Cu", "Cu", "Cu", "Cu", "Cu", "Cu", "Al", "Al", "Ti", "Ti", "P", "P", "As", "As", "In", "In", "In", "In", "P", "P", "As", "As", "In", "In", "In", "P", "In", "P", "As", "As", "In", "In", "In", "P", "In", "P", "As", "As", "In", "In", "In", "P", "In", "P", "In", "In", "As", "As", "P", "P", "In", "In", "In", "In", "As", "As", "P", "P", "Ti", "Ti", "Al", "Al", "Cu", "Cu", "Cu", "Cu", "Cu", "Cu", "Cu", "Cu", "Al", "Al", "Ti", "Ti", "Ti", "Ti", "Cu", "Cu", "Cu", "Cu", "Al", "Al", "Ti", "Ti", "Cu", "Cu", "Cu", "Cu", "Al", "Al", "Ti", "Ti", "Cu", "Cu", "Cu", "Cu", "Al", "Al"], "cartesian_positions_angstrom": [[-2.128, 4.456, -14.865], [2.12, 4.456, -14.865], [-2.129, 7.451, -14.768], [2.119, 7.451, -14.768], [-0.005, 8.925, -14.604], [-0.005, 2.924, -14.604], [-0.004, 11.973, -14.591], [-0.004, 5.972, -14.591], [-2.128, 3.117, -12.812], [2.12, 3.117, -12.812], [-2.127, 5.751, -12.791], [2.12, 5.751, -12.791], [-0.003, 10.452, -12.484], [-0.003, 4.451, -12.484], [-0.004, 7.457, -12.467], [-0.004, 1.456, -12.466], [2.12, 7.437, -11.263], [-2.128, 7.437, -11.263], [0.004, 4.511, -9.769], [0.004, 10.512, -9.769], [-2.12, 3.052, -9.244], [2.128, 3.052, -9.244], [0.002, 5.993, -7.53], [4.25, 5.993, -7.529], [-2.122, 7.424, -7.324], [2.126, 7.424, -7.323], [0.0, 10.502, -5.309], [0.0, 4.501, -5.309], [-2.124, 8.954, -5.309], [2.124, 8.954, -5.309], [0.0, 0.047, -3.186], [-2.124, 7.501, -3.186], [0.0, 6.048, -3.186], [2.124, 7.501, -3.186], [0.0, 10.502, -1.062], [0.0, 4.501, -1.062], [-2.124, 8.954, -1.062], [2.124, 8.954, -1.062], [0.0, 0.047, 1.062], [-2.124, 7.501, 1.062], [0.0, 6.048, 1.062], [2.124, 7.501, 1.062], [0.0, 10.502, 3.186], [0.0, 4.501, 3.186], [-2.124, 8.954, 3.186], [2.124, 8.954, 3.186], [0.0, 0.047, 5.309], [-2.124, 7.501, 5.309], [0.0, 6.048, 5.309], [2.124, 7.501, 5.309], [2.121, 8.997, 7.363], [-2.127, 8.997, 7.363], [-0.003, 4.542, 7.492], [-0.003, 10.544, 7.492], [2.117, 7.49, 9.418], [-2.131, 7.49, 9.418], [-0.008, 0.076, 9.68], [-0.008, 6.078, 9.679], [2.116, 3.116, 11.337], [-2.132, 3.116, 11.337], [-0.008, 4.566, 11.887], [-0.008, 10.567, 11.888], [-2.142, 7.49, 13.35], [2.106, 7.49, 13.35], [-0.018, 1.508, 14.553], [-0.018, 7.509, 14.553], [-0.017, 10.505, 14.578], [-0.017, 4.504, 14.578], [-2.141, 5.806, 14.88], [2.106, 5.806, 14.88], [2.106, 3.168, 14.902], [-2.142, 3.168, 14.902], [4.229, 6.026, 16.677], [-0.019, 6.026, 16.677], [-0.019, 8.976, 16.689], [-0.019, 2.975, 16.689], [-2.143, 7.502, 16.852], [2.105, 7.502, 16.852], [-2.143, 4.509, 16.95], [2.105, 4.509, 16.95], [-0.019, 1.494, 18.909], [-0.019, 7.495, 18.909], [2.105, 6.027, 19.026], [-2.143, 6.027, 19.026], [2.105, 8.972, 19.022], [-2.143, 8.972, 19.022], [-0.019, 4.498, 18.94], [-0.019, 10.499, 18.94], [2.105, 4.499, 21.074], [-2.143, 4.499, 21.074], [-0.019, 2.968, 21.074], [-0.019, 8.97, 21.074], [-0.019, 6.027, 21.073], [-0.019, 12.028, 21.074], [2.105, 7.5, 21.075], [-2.143, 7.5, 21.075], [-0.018, 1.492, 23.242], [-0.018, 7.493, 23.242], [2.106, 6.023, 23.125], [-2.142, 6.023, 23.125], [2.106, 8.971, 23.128], [-2.142, 8.971, 23.128], [-0.018, 4.496, 23.21], [-0.018, 10.497, 23.21]]}}, {"contact_face": "(110)", "contact_strains_percent": [0.4, 0.3], "area_angstrom2": 76.5, "formula": "Al22As18Cu42In38P21Ti21", "electron_barrier_eV": -0.37, "hole_barrier_eV": 1.12, "interface_energy_J_per_m2": 0.87, "k_mesh": [4, 4, 1], "largest_force_eV_per_angstrom": 0.08, "relaxation_settled": true, "thickest_mixed_layer_angstrom": 0.5, "contact_atoms": 85, "contact_atoms_over_3.6_angstrom_from_the_semiconductors": 61, "structure_from_the_learned_potential": {"lattice_angstrom": [[4.248, 6.001, 0.0], [-8.496, 6.001, 0.0], [-2.813, 2.094, 42.439]], "species": ["Ti", "Cu", "Cu", "Al", "Al", "Cu", "Ti", "Al", "Cu", "Cu", "Ti", "Cu", "Cu", "Cu", "Al", "Al", "Ti", "Cu", "Cu", "Ti", "Al", "Ti", "Cu", "Cu", "P", "P", "P", "In", "In", "Al", "In", "As", "In", "As", "In", "As", "P", "P", "In", "P", "In", "In", "As", "As", "As", "In", "In", "In", "In", "P", "In", "P", "In", "P", "As", "As", "As", "In", "In", "In", "In", "P", "In", "P", "In", "P", "As", "As", "As", "In", "In", "In", "In", "P", "In", "P", "In", "P", "In", "As", "As", "As", "In", "In", "In", "P", "In", "In", "P", "P", "As", "In", "As", "As", "In", "In", "In", "In", "In", "P", "P", "P", "Cu", "Ti", "Cu", "Ti", "Al", "Cu", "Cu", "Al", "Ti", "Al", "Cu", "Cu", "Cu", "Cu", "Cu", "Ti", "Al", "Ti", "Al", "Cu", "Al", "Cu", "Cu", "Ti", "Ti", "Ti", "Ti", "Cu", "Cu", "Cu", "Al", "Al", "Al", "Cu", "Cu", "Cu", "Ti", "Ti", "Ti", "Cu", "Cu", "Cu", "Al", "Al", "Al", "Cu", "Cu", "Cu", "Ti", "Ti", "Ti", "Cu", "Cu", "Cu", "Al", "Al", "Al", "Cu", "Cu", "Cu"], "cartesian_positions_angstrom": [[1.802, 5.126, -16.036], [-3.184, 5.574, -16.045], [-4.566, 9.666, -16.017], [-8.046, 6.13, -15.953], [-2.441, 8.093, -15.954], [-5.983, 4.611, -15.984], [-3.833, 3.056, -15.882], [-1.115, 4.08, -15.859], [-0.368, 6.546, -15.844], [1.032, 2.62, -15.835], [-5.209, 7.154, -15.827], [-1.633, 1.597, -15.724], [3.256, 5.553, -14.064], [0.415, 4.655, -14.046], [-4.598, 5.025, -13.957], [-5.984, 9.21, -13.864], [-3.197, 9.77, -13.88], [-6.732, 6.341, -13.827], [-0.883, 8.579, -13.796], [-2.018, 6.23, -13.807], [1.083, 7.014, -13.741], [-0.19, 2.153, -13.522], [-2.574, 3.491, -13.549], [-4.541, 7.375, -13.023], [-2.533, 8.165, -12.138], [-6.628, 7.872, -11.931], [-1.87, 1.805, -11.807], [-0.603, 5.049, -11.772], [-4.211, 11.734, -11.73], [-3.4, 5.603, -11.659], [-2.128, 8.974, -9.699], [-4.211, 4.521, -9.625], [-6.366, 8.921, -9.566], [-4.253, 10.512, -9.473], [-2.15, 2.878, -9.44], [-0.002, 4.402, -9.38], [-2.127, 7.56, -7.527], [-6.336, 7.485, -7.452], [-4.217, 6.048, -7.436], [2.101, 7.439, -7.381], [-0.053, 6.087, -7.373], [0.02, 0.084, -7.372], [-4.248, 4.501, -5.309], [-4.248, 10.502, -5.309], [0.0, 4.501, -5.309], [-2.124, 8.954, -5.309], [-6.372, 8.954, -5.309], [-2.124, 2.953, -5.309], [-4.248, 6.048, -3.186], [-2.124, 7.501, -3.186], [0.0, 0.047, -3.186], [-6.372, 7.501, -3.186], [0.0, 6.048, -3.186], [-2.124, 1.5, -3.186], [-4.248, 4.501, -1.062], [-4.248, 10.502, -1.062], [0.0, 4.501, -1.062], [-2.124, 8.954, -1.062], [-6.372, 8.954, -1.062], [-2.124, 2.953, -1.062], [-4.248, 6.048, 1.062], [-2.124, 7.501, 1.062], [0.0, 0.047, 1.062], [-6.372, 7.501, 1.062], [0.0, 6.048, 1.062], [-2.124, 1.5, 1.062], [-4.248, 4.501, 3.186], [-4.248, 10.502, 3.186], [0.0, 4.501, 3.186], [-2.124, 8.954, 3.186], [-6.372, 8.954, 3.186], [-2.124, 2.953, 3.186], [-4.248, 6.048, 5.309], [-2.124, 7.501, 5.309], [0.0, 0.047, 5.309], [-6.372, 7.501, 5.309], [0.0, 6.048, 5.309], [-2.124, 1.5, 5.309], [-6.382, 8.959, 7.399], [-4.239, 4.474, 7.423], [-4.259, 10.488, 7.43], [-0.007, 4.493, 7.435], [-2.127, 8.949, 7.431], [-2.124, 2.934, 7.448], [-4.228, 6.066, 9.482], [-6.386, 7.427, 9.474], [-0.056, 0.078, 9.498], [0.007, 6.056, 9.524], [-2.103, 7.497, 9.591], [-2.151, 1.535, 9.665], [-4.249, 10.411, 11.522], [-6.365, 8.838, 11.558], [-0.004, 4.385, 11.576], [-4.27, 4.554, 11.633], [-2.111, 8.936, 11.717], [-2.195, 2.95, 11.846], [0.816, 5.49, 13.731], [-4.219, 5.784, 13.903], [-4.732, 11.163, 13.916], [-6.11, 7.869, 13.979], [-2.375, 7.972, 14.123], [-2.48, 2.351, 14.364], [-0.253, 7.516, 15.224], [-4.418, 8.24, 15.688], [1.725, 3.572, 15.823], [2.239, 6.361, 15.934], [-7.409, 7.112, 15.924], [-2.457, 6.464, 16.009], [-0.857, 2.699, 16.027], [-1.73, 9.327, 16.048], [-3.182, 3.914, 16.08], [-0.338, 5.139, 16.195], [-3.847, 10.753, 16.233], [-5.235, 5.668, 16.25], [-5.862, 7.705, 17.9], [-3.202, 8.722, 18.02], [-0.377, 0.655, 18.009], [-0.952, 7.258, 18.026], [-5.341, 10.189, 18.062], [0.435, 3.161, 18.103], [-2.439, 2.198, 18.143], [-1.729, 4.705, 18.197], [-3.786, 6.234, 18.136], [-4.568, 3.77, 18.21], [1.096, 5.694, 18.225], [-6.693, 5.234, 18.22], [-3.128, 4.191, 20.247], [-4.582, 8.201, 20.162], [2.552, 6.244, 20.21], [1.817, 3.765, 20.21], [0.367, 7.681, 20.229], [-5.212, 5.697, 20.245], [-1.752, 9.196, 20.213], [-7.368, 7.218, 20.16], [-0.318, 5.215, 20.256], [-0.996, 2.731, 20.215], [-2.398, 6.712, 20.198], [-3.903, 10.678, 20.242], [-6.666, 5.202, 22.301], [0.413, 3.208, 22.3], [-1.036, 7.22, 22.345], [-1.731, 4.704, 22.358], [-3.16, 8.716, 22.294], [-0.278, 0.709, 22.29], [-5.276, 10.211, 22.325], [-2.414, 2.208, 22.311], [-3.845, 6.208, 22.32], [-4.553, 3.702, 22.33], [-5.953, 7.706, 22.301], [1.097, 5.723, 22.318], [2.552, 6.191, 24.388], [-3.165, 4.186, 24.464], [-4.528, 8.236, 24.413], [-5.273, 5.745, 24.427], [1.787, 3.681, 24.42], [0.462, 7.686, 24.379], [-0.33, 5.191, 24.429], [-1.71, 9.209, 24.459], [-7.388, 7.206, 24.373], [-3.807, 10.726, 24.414], [-0.97, 2.711, 24.436], [-2.493, 6.661, 24.415]]}, "structure_relaxed_in_r2scan": {"lattice_angstrom": [[4.248, 6.001, 0.0], [-8.496, 6.001, 0.0], [-2.826, 2.09, 42.487]], "species": ["Ti", "Cu", "Cu", "Al", "Al", "Cu", "Ti", "Al", "Cu", "Cu", "Ti", "Cu", "Cu", "Cu", "Al", "Al", "Ti", "Cu", "Cu", "Ti", "Al", "Ti", "Cu", "Cu", "P", "P", "P", "In", "In", "Al", "In", "As", "In", "As", "In", "As", "P", "P", "In", "P", "In", "In", "As", "As", "As", "In", "In", "In", "In", "P", "In", "P", "In", "P", "As", "As", "As", "In", "In", "In", "In", "P", "In", "P", "In", "P", "As", "As", "As", "In", "In", "In", "In", "P", "In", "P", "In", "P", "In", "As", "As", "As", "In", "In", "In", "P", "In", "In", "P", "P", "As", "In", "As", "As", "In", "In", "In", "In", "In", "P", "P", "P", "Cu", "Ti", "Cu", "Ti", "Al", "Cu", "Cu", "Al", "Ti", "Al", "Cu", "Cu", "Cu", "Cu", "Cu", "Ti", "Al", "Ti", "Al", "Cu", "Al", "Cu", "Cu", "Ti", "Ti", "Ti", "Ti", "Cu", "Cu", "Cu", "Al", "Al", "Al", "Cu", "Cu", "Cu", "Ti", "Ti", "Ti", "Cu", "Cu", "Cu", "Al", "Al", "Al", "Cu", "Cu", "Cu", "Ti", "Ti", "Ti", "Cu", "Cu", "Cu", "Al", "Al", "Al", "Cu", "Cu", "Cu"], "cartesian_positions_angstrom": [[1.816, 5.124, -16.007], [-3.165, 5.576, -16.045], [-4.548, 9.697, -16.065], [-8.047, 6.146, -15.962], [-2.421, 8.107, -15.988], [-5.995, 4.651, -15.979], [-3.839, 3.066, -15.91], [-1.105, 4.084, -15.868], [-0.366, 6.546, -15.858], [1.042, 2.615, -15.853], [-5.147, 7.205, -15.782], [-1.634, 1.609, -15.714], [3.263, 5.556, -14.04], [0.405, 4.67, -14.034], [-4.594, 5.03, -13.959], [-5.994, 9.192, -13.857], [-3.255, 9.756, -13.905], [-6.731, 6.328, -13.856], [-0.9, 8.601, -13.826], [-2.025, 6.26, -13.792], [1.055, 7.038, -13.752], [-0.179, 2.174, -13.537], [-2.569, 3.509, -13.596], [-4.566, 7.355, -12.928], [-2.527, 8.174, -12.174], [-6.645, 7.855, -11.909], [-1.869, 1.774, -11.823], [-0.612, 5.056, -11.777], [-4.136, 11.714, -11.74], [-3.396, 5.589, -11.643], [-2.14, 8.952, -9.731], [-4.209, 4.504, -9.618], [-6.379, 8.906, -9.579], [-4.26, 10.498, -9.472], [-2.148, 2.846, -9.465], [-0.018, 4.395, -9.378], [-2.133, 7.561, -7.503], [-6.336, 7.481, -7.429], [-4.211, 6.035, -7.456], [2.105, 7.43, -7.363], [-0.062, 6.08, -7.397], [0.027, 0.068, -7.398], [-4.248, 4.501, -5.309], [-4.248, 10.502, -5.309], [0.0, 4.501, -5.309], [-2.124, 8.954, -5.309], [-6.372, 8.954, -5.309], [-2.124, 2.953, -5.309], [-4.248, 6.048, -3.186], [-2.124, 7.501, -3.186], [0.0, 0.047, -3.186], [-6.372, 7.501, -3.186], [0.0, 6.048, -3.186], [-2.124, 1.5, -3.186], [-4.248, 4.501, -1.062], [-4.248, 10.502, -1.062], [0.0, 4.501, -1.062], [-2.124, 8.954, -1.062], [-6.372, 8.954, -1.062], [-2.124, 2.953, -1.062], [-4.248, 6.048, 1.062], [-2.124, 7.501, 1.062], [0.0, 0.047, 1.062], [-6.372, 7.501, 1.062], [0.0, 6.048, 1.062], [-2.124, 1.5, 1.062], [-4.248, 4.501, 3.186], [-4.248, 10.502, 3.186], [0.0, 4.501, 3.186], [-2.124, 8.954, 3.186], [-6.372, 8.954, 3.186], [-2.124, 2.953, 3.186], [-4.248, 6.048, 5.309], [-2.124, 7.501, 5.309], [0.0, 0.047, 5.309], [-6.372, 7.501, 5.309], [0.0, 6.048, 5.309], [-2.124, 1.5, 5.309], [-6.379, 8.958, 7.418], [-4.241, 4.482, 7.409], [-4.259, 10.496, 7.42], [-0.005, 4.496, 7.423], [-2.126, 8.949, 7.448], [-2.126, 2.935, 7.463], [-4.223, 6.052, 9.499], [-6.385, 7.42, 9.463], [-0.064, 0.075, 9.512], [0.013, 6.046, 9.536], [-2.102, 7.494, 9.57], [-2.156, 1.543, 9.644], [-4.271, 10.412, 11.512], [-6.364, 8.81, 11.585], [-0.005, 4.368, 11.561], [-4.276, 4.545, 11.621], [-2.131, 8.935, 11.724], [-2.204, 2.94, 11.87], [0.802, 5.482, 13.72], [-4.131, 5.759, 13.907], [-4.772, 11.171, 13.91], [-6.1, 7.821, 13.983], [-2.389, 7.943, 14.087], [-2.493, 2.325, 14.369], [-0.287, 7.487, 15.129], [-4.406, 8.271, 15.687], [1.725, 3.586, 15.857], [2.23, 6.368, 15.921], [-7.437, 7.132, 15.918], [-2.466, 6.452, 16.033], [-0.878, 2.712, 16.015], [-1.74, 9.298, 16.028], [-3.245, 3.882, 16.082], [-0.345, 5.138, 16.189], [-3.848, 10.767, 16.199], [-5.24, 5.662, 16.208], [-5.87, 7.716, 17.868], [-3.199, 8.712, 18.02], [-0.374, 0.65, 18.005], [-0.901, 7.3, 17.976], [-5.332, 10.189, 18.045], [0.414, 3.171, 18.099], [-2.424, 2.207, 18.158], [-1.756, 4.745, 18.175], [-3.801, 6.244, 18.129], [-4.553, 3.794, 18.238], [1.108, 5.686, 18.215], [-6.681, 5.225, 18.177], [-3.129, 4.201, 20.274], [-4.577, 8.211, 20.174], [2.55, 6.243, 20.227], [1.815, 3.767, 20.204], [0.363, 7.678, 20.245], [-5.221, 5.696, 20.232], [-1.749, 9.195, 20.215], [-7.362, 7.22, 20.153], [-0.32, 5.22, 20.24], [-0.994, 2.733, 20.224], [-2.385, 6.725, 20.178], [-3.888, 10.688, 20.22], [-6.669, 5.204, 22.31], [0.409, 3.202, 22.303], [-1.04, 7.227, 22.369], [-1.715, 4.706, 22.37], [-3.157, 8.721, 22.31], [-0.267, 0.71, 22.3], [-5.276, 10.213, 22.325], [-2.414, 2.209, 22.34], [-3.839, 6.213, 22.324], [-4.561, 3.703, 22.35], [-5.962, 7.708, 22.324], [1.08, 5.724, 22.316], [2.556, 6.196, 24.392], [-3.164, 4.196, 24.484], [-4.537, 8.234, 24.425], [-5.276, 5.746, 24.442], [1.778, 3.677, 24.431], [0.456, 7.684, 24.42], [-0.329, 5.19, 24.451], [-1.708, 9.21, 24.495], [-7.39, 7.211, 24.415], [-3.807, 10.727, 24.423], [-0.963, 2.719, 24.478], [-2.486, 6.673, 24.456]]}}, {"contact_face": "(100)", "contact_strains_percent": [6.5, 0.3], "area_angstrom2": 76.5, "formula": "Al20As18Cu32In37P21Ti22", "electron_barrier_eV": -0.08, "hole_barrier_eV": 0.83, "interface_energy_J_per_m2": 0.77, "rough_electron_barriers_at_the_semiconductors_upper_and_lower_faces_from_the_field_in_its_middle_eV": [-0.32, 0.16], "k_mesh": [4, 2, 1], "largest_force_eV_per_angstrom": 0.036, "relaxation_settled": true, "thickest_mixed_layer_angstrom": 1.8, "contact_atoms": 74, "contact_atoms_over_3.6_angstrom_from_the_semiconductors": 49, "structure_from_the_learned_potential": {"lattice_angstrom": [[0.0, 6.001, 0.0], [-12.744, 0.0, 0.0], [-5.046, 1.275, 39.974]], "species": ["Ti", "Ti", "Ti", "Ti", "Al", "Al", "Al", "Al", "Cu", "Cu", "Cu", "Cu", "Cu", "Cu", "Cu", "Cu", "Al", "Al", "Al", "Ti", "Al", "Ti", "Ti", "Ti", "P", "P", "P", "Ti", "In", "In", "P", "In", "In", "As", "In", "As", "As", "In", "P", "In", "P", "In", "P", "In", "As", "As", "As", "In", "In", "In", "In", "P", "In", "P", "In", "P", "As", "As", "As", "In", "In", "In", "In", "P", "In", "P", "In", "P", "As", "As", "As", "In", "In", "In", "In", "P", "In", "P", "In", "P", "As", "In", "In", "In", "As", "As", "In", "P", "P", "P", "In", "In", "In", "In", "Ti", "In", "As", "In", "As", "As", "P", "P", "Ti", "Ti", "Ti", "Ti", "Al", "Al", "Al", "Al", "Cu", "Cu", "Cu", "Cu", "Cu", "Cu", "Cu", "Cu", "Al", "Al", "Al", "Al", "Ti", "Ti", "Ti", "Ti", "Cu", "Cu", "Cu", "Cu", "Cu", "Cu", "Cu", "Cu", "Ti", "Al", "Ti", "Al", "Ti", "Al", "Ti", "Al", "Cu", "Cu", "Cu", "Cu", "Cu", "Cu", "Cu", "Cu"], "cartesian_positions_angstrom": [[-8.477, 4.949, -16.944], [-5.286, 1.944, -16.985], [-11.688, 1.925, -16.917], [-2.138, 4.947, -16.959], [-5.24, 4.956, -16.955], [-8.436, 1.968, -16.906], [-2.05, 1.982, -16.918], [-11.625, 4.957, -16.844], [-6.855, 3.471, -15.548], [-6.861, 0.433, -15.566], [-9.984, 0.52, -15.522], [-3.623, 0.519, -15.563], [-0.513, 3.526, -15.482], [-3.704, 3.4, -15.542], [-0.631, 0.436, -15.455], [-10.011, 3.37, -15.458], [-8.384, 4.978, -14.089], [-11.701, 1.929, -14.076], [-5.241, 1.902, -14.168], [-5.235, 5.01, -14.06], [-2.349, 4.945, -14.014], [-11.578, 5.078, -13.948], [-2.182, 1.994, -13.865], [-8.327, 1.875, -13.854], [-0.556, 3.614, -13.079], [-10.0, 3.464, -12.996], [-6.606, 3.358, -12.823], [-4.312, 3.454, -11.82], [-4.81, 0.448, -11.581], [-8.172, 0.259, -11.462], [-2.557, 1.744, -11.51], [-11.649, 0.668, -11.436], [-10.756, 2.832, -9.683], [-12.641, 4.719, -9.675], [-6.425, 2.686, -9.72], [-8.518, 4.363, -9.638], [-4.347, 4.546, -9.553], [-2.007, 3.163, -9.442], [-6.423, 1.477, -7.435], [-8.526, 5.963, -7.482], [-10.58, 1.527, -7.432], [-12.683, 0.06, -7.424], [-2.095, 1.531, -7.447], [-4.263, 0.132, -7.376], [-8.496, 4.501, -5.309], [-4.248, 4.501, -5.309], [-12.744, 4.501, -5.309], [-10.62, 2.953, -5.309], [-6.372, 2.953, -5.309], [-2.124, 2.953, -5.309], [-8.496, 0.047, -3.186], [-10.62, 1.5, -3.186], [-4.248, 0.047, -3.186], [-6.372, 1.5, -3.186], [-12.744, 0.047, -3.186], [-2.124, 1.5, -3.186], [-8.496, 4.501, -1.062], [-4.248, 4.501, -1.062], [-12.744, 4.501, -1.062], [-10.62, 2.953, -1.062], [-6.372, 2.953, -1.062], [-2.124, 2.953, -1.062], [-8.496, 0.047, 1.062], [-10.62, 1.5, 1.062], [-4.248, 0.047, 1.062], [-6.372, 1.5, 1.062], [-12.744, 0.047, 1.062], [-2.124, 1.5, 1.062], [-8.496, 4.501, 3.186], [-4.248, 4.501, 3.186], [-12.744, 4.501, 3.186], [-10.62, 2.953, 3.186], [-6.372, 2.953, 3.186], [-2.124, 2.953, 3.186], [-8.496, 0.047, 5.309], [-10.62, 1.5, 5.309], [-4.248, 0.047, 5.309], [-6.372, 1.5, 5.309], [-12.744, 0.047, 5.309], [-2.124, 1.5, 5.309], [-12.724, 4.418, 7.368], [-2.156, 2.971, 7.373], [-6.408, 2.995, 7.382], [-10.561, 2.945, 7.411], [-8.501, 4.58, 7.518], [-4.265, 4.534, 7.523], [-12.691, 5.848, 9.519], [-10.706, 1.507, 9.537], [-2.117, 1.451, 9.536], [-6.454, 1.613, 9.549], [-4.391, 0.117, 9.643], [-8.573, 0.066, 9.733], [-1.621, 3.418, 11.138], [-6.256, 3.294, 11.478], [-1.82, 0.172, 11.737], [-11.41, 2.466, 11.842], [-3.974, 4.773, 11.987], [-8.631, 4.835, 12.283], [-12.213, 5.643, 12.525], [-8.884, 1.642, 13.125], [-2.204, 1.903, 13.422], [-5.57, 1.685, 13.48], [-0.352, 3.501, 13.938], [-3.805, 0.156, 14.201], [-10.56, 0.106, 14.362], [-7.232, 3.265, 14.37], [-3.996, 3.287, 14.489], [-7.121, 0.114, 14.515], [-10.345, 3.257, 14.535], [-0.761, 0.296, 14.574], [-2.264, 4.674, 15.852], [-2.299, 1.873, 15.855], [-8.772, 1.635, 15.869], [-11.946, 1.791, 15.903], [-5.522, 4.76, 15.917], [-5.499, 1.675, 15.918], [-8.788, 4.751, 15.977], [-11.958, 4.672, 16.033], [-3.879, 0.25, 17.246], [-7.12, 3.208, 17.278], [-10.348, 0.24, 17.327], [-0.778, 3.221, 17.327], [-0.778, 0.235, 17.345], [-3.934, 3.259, 17.339], [-10.308, 3.207, 17.358], [-7.162, 0.223, 17.349], [-5.506, 4.774, 18.711], [-2.368, 1.741, 18.768], [-11.922, 4.736, 18.762], [-8.707, 1.747, 18.782], [-8.724, 4.704, 18.754], [-5.504, 1.698, 18.729], [-2.36, 4.734, 18.75], [-11.937, 1.72, 18.751], [-10.303, 0.234, 20.182], [-7.12, 0.224, 20.174], [-7.072, 3.237, 20.157], [-3.964, 3.234, 20.193], [-3.93, 0.236, 20.196], [-0.788, 0.23, 20.192], [-0.771, 3.235, 20.201], [-10.34, 3.226, 20.176], [-5.545, 1.688, 21.643], [-2.387, 4.708, 21.644], [-11.931, 1.702, 21.616], [-8.71, 4.685, 21.582], [-8.691, 1.774, 21.586], [-5.515, 4.772, 21.639], [-2.365, 1.75, 21.649], [-11.918, 4.754, 21.598]]}, "structure_relaxed_in_r2scan": {"lattice_angstrom": [[0.0, 6.001, 0.0], [-12.744, 0.0, 0.0], [-5.006, 1.263, 39.927]], "species": ["Ti", "Ti", "Ti", "Ti", "Al", "Al", "Al", "Al", "Cu", "Cu", "Cu", "Cu", "Cu", "Cu", "Cu", "Cu", "Al", "Al", "Al", "Ti", "Al", "Ti", "Ti", "Ti", "P", "P", "P", "Ti", "In", "In", "P", "In", "In", "As", "In", "As", "As", "In", "P", "In", "P", "In", "P", "In", "As", "As", "As", "In", "In", "In", "In", "P", "In", "P", "In", "P", "As", "As", "As", "In", "In", "In", "In", "P", "In", "P", "In", "P", "As", "As", "As", "In", "In", "In", "In", "P", "In", "P", "In", "P", "As", "In", "In", "In", "As", "As", "In", "P", "P", "P", "In", "In", "In", "In", "Ti", "In", "As", "In", "As", "As", "P", "P", "Ti", "Ti", "Ti", "Ti", "Al", "Al", "Al", "Al", "Cu", "Cu", "Cu", "Cu", "Cu", "Cu", "Cu", "Cu", "Al", "Al", "Al", "Al", "Ti", "Ti", "Ti", "Ti", "Cu", "Cu", "Cu", "Cu", "Cu", "Cu", "Cu", "Cu", "Ti", "Al", "Ti", "Al", "Ti", "Al", "Ti", "Al", "Cu", "Cu", "Cu", "Cu", "Cu", "Cu", "Cu", "Cu"], "cartesian_positions_angstrom": [[-8.484, 4.999, -16.925], [-5.305, 1.973, -16.941], [-11.722, 1.94, -16.897], [-2.155, 4.986, -16.919], [-5.274, 4.977, -16.921], [-8.474, 1.994, -16.872], [-2.09, 2.005, -16.864], [-11.666, 4.992, -16.805], [-6.888, 3.484, -15.55], [-6.865, 0.479, -15.527], [-10.02, 0.549, -15.476], [-3.66, 0.522, -15.515], [-0.539, 3.553, -15.466], [-3.742, 3.441, -15.48], [-0.654, 0.459, -15.388], [-10.069, 3.432, -15.487], [-8.45, 5.031, -14.103], [-11.698, 1.992, -14.089], [-5.237, 1.907, -14.12], [-5.324, 4.995, -14.023], [-2.401, 4.98, -13.994], [-11.591, 5.114, -13.928], [-2.172, 2.019, -13.834], [-8.313, 1.963, -13.89], [-0.608, 3.677, -13.057], [-10.008, 3.491, -12.982], [-6.557, 3.299, -12.701], [-4.255, 3.373, -11.827], [-4.663, 0.339, -11.582], [-7.875, 0.321, -11.486], [-2.455, 1.649, -11.467], [-11.77, 0.668, -11.424], [-10.756, 2.839, -9.715], [-12.665, 4.708, -9.665], [-6.479, 2.602, -9.772], [-8.503, 4.389, -9.692], [-4.35, 4.452, -9.542], [-2.004, 3.136, -9.425], [-6.414, 1.472, -7.424], [-8.512, 5.942, -7.518], [-10.567, 1.53, -7.431], [-12.669, 0.063, -7.433], [-2.099, 1.511, -7.427], [-4.272, 0.108, -7.4], [-8.496, 4.501, -5.309], [-4.248, 4.501, -5.309], [-12.744, 4.501, -5.309], [-10.62, 2.953, -5.309], [-6.372, 2.953, -5.309], [-2.124, 2.953, -5.309], [-8.496, 0.047, -3.186], [-10.62, 1.5, -3.186], [-4.248, 0.047, -3.186], [-6.372, 1.5, -3.186], [-12.744, 0.047, -3.186], [-2.124, 1.5, -3.186], [-8.496, 4.501, -1.062], [-4.248, 4.501, -1.062], [-12.744, 4.501, -1.062], [-10.62, 2.953, -1.062], [-6.372, 2.953, -1.062], [-2.124, 2.953, -1.062], [-8.496, 0.047, 1.062], [-10.62, 1.5, 1.062], [-4.248, 0.047, 1.062], [-6.372, 1.5, 1.062], [-12.744, 0.047, 1.062], [-2.124, 1.5, 1.062], [-8.496, 4.501, 3.186], [-4.248, 4.501, 3.186], [-12.744, 4.501, 3.186], [-10.62, 2.953, 3.186], [-6.372, 2.953, 3.186], [-2.124, 2.953, 3.186], [-8.496, 0.047, 5.309], [-10.62, 1.5, 5.309], [-4.248, 0.047, 5.309], [-6.372, 1.5, 5.309], [-12.744, 0.047, 5.309], [-2.124, 1.5, 5.309], [-12.731, 4.408, 7.336], [-2.168, 2.978, 7.375], [-6.412, 2.988, 7.405], [-10.572, 2.917, 7.452], [-8.516, 4.568, 7.517], [-4.277, 4.552, 7.516], [-12.785, 5.829, 9.496], [-10.754, 1.45, 9.559], [-2.131, 1.496, 9.537], [-6.473, 1.586, 9.563], [-4.366, 0.146, 9.66], [-8.61, 0.009, 9.788], [-1.531, 3.441, 11.12], [-6.242, 3.298, 11.464], [-1.836, 0.152, 11.733], [-11.432, 2.356, 11.91], [-3.979, 4.738, 11.981], [-8.639, 4.829, 12.374], [-12.195, 5.592, 12.57], [-8.849, 1.681, 13.042], [-2.172, 1.898, 13.388], [-5.56, 1.729, 13.51], [-0.383, 3.51, 13.986], [-3.808, 0.17, 14.157], [-10.553, 0.173, 14.37], [-7.209, 3.282, 14.388], [-3.972, 3.307, 14.516], [-7.111, 0.17, 14.546], [-10.293, 3.271, 14.555], [-0.753, 0.326, 14.587], [-2.256, 4.69, 15.811], [-2.338, 1.862, 15.856], [-8.743, 1.652, 15.88], [-11.92, 1.819, 15.904], [-5.518, 4.773, 15.898], [-5.48, 1.718, 15.948], [-8.776, 4.802, 15.988], [-11.917, 4.683, 16.037], [-3.87, 0.251, 17.228], [-7.111, 3.233, 17.271], [-10.352, 0.267, 17.329], [-0.789, 3.236, 17.301], [-0.743, 0.247, 17.34], [-3.926, 3.289, 17.356], [-10.268, 3.233, 17.362], [-7.135, 0.238, 17.356], [-5.503, 4.785, 18.713], [-2.362, 1.74, 18.741], [-11.922, 4.717, 18.755], [-8.688, 1.749, 18.775], [-8.707, 4.744, 18.751], [-5.489, 1.723, 18.704], [-2.343, 4.769, 18.731], [-11.936, 1.775, 18.739], [-10.31, 0.251, 20.176], [-7.1, 0.241, 20.176], [-7.067, 3.251, 20.151], [-3.948, 3.253, 20.19], [-3.924, 0.246, 20.185], [-0.772, 0.249, 20.179], [-0.794, 3.25, 20.188], [-10.316, 3.245, 20.168], [-5.542, 1.709, 21.622], [-2.376, 4.738, 21.668], [-11.913, 1.752, 21.591], [-8.696, 4.714, 21.577], [-8.684, 1.78, 21.583], [-5.513, 4.782, 21.658], [-2.358, 1.752, 21.64], [-11.914, 4.739, 21.582]]}}], "notes_on_the_results": {"notes": ["in cell 1 the two interfaces together are rich in the semiconductor's anions, as the search could choose among a face's endings and add atoms; a real contact with fewer to draw on could have another barrier", "at electron barriers under 0.10 eV the Fermi level is inside r²SCAN's own conduction band, whose electrons may hold the barrier up", "in 1 of its 3 cells the two crystals have mixed, so the interface isn't abrupt: the barrier there is that of the mixed layer found, and not of the contact's own crystal and face, and the interface energy includes the heat of that reaction, as far as this thin cell and short search let it go", "the search could add or remove atoms at the chemical potentials given, as if from a reservoir, and the interface energy includes what that gained; had the two crystals been their only source, with pure elements left over or the alloy's proportions shifted, the same cells would give 1.00 J/m², or less if those elements reacted in turn"]}, "run_times": ["structure search with the learned potential PET-MAD, 3 runs (104 to 162 atoms): 380 to 1,033 s each on 16 vCPUs (AMD EPYC, Intel Xeon).", "r²SCAN relaxation in our DFT code, 3 runs (104 to 162 atoms): 95 to 688 s each on 16 vCPUs (Intel Xeon).", "r²SCAN single point in our DFT code (104 atoms): 528 s on 16 vCPUs (AMD EPYC).", "r²SCAN single point in our DFT code (162 atoms): 552 s on 60 vCPUs (Intel Xeon).", "r²SCAN single point in our DFT code (150 atoms): 181 s on 16 vCPUs (AMD EPYC)."]}